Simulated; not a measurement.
{"fragment": "chd", "formula": "C6H8", "covered_by": "Br*, 6 in the cell, or 5.3 a nm²", "abbreviations": {"chd": "1,3-cyclohexadiene, C6H8"}, "face": "Mo(110)", "about": "Part of a network of reactions for the thermal atomic layer deposition of Mo on itself. The slab was cut from the crystal at rev-vdW-DF2's lattice (a = 3.149 Å), and is 6.7 Å thick, with its lowest 50% of atoms held. In rev-vdW-DF2's tests of this slab with Cl, CO and an adatom, a finer k-mesh than the energies' moved an energy of adsorption by up to 0.03 eV (1.5%), a wider cell (where the site was the same) by 0.02 eV (0.8%), and more held layers by 0.02 eV (0.9%), where the percentages are of those energies' mean size. ", "method": "Plane-wave PAW DFT in our DFT code. rev-vdW-DF2 made the structures and vibrations, from starts that learned potentials proposed, and r²SCAN+rVV10, optB88-vdW and RPBE are single points on those structures. optB88-vdW is close kin to rev-vdW-DF2, so their agreement shows little. RPBE has no dispersion, so it binds large fragments too weakly, to the slab and to each other. A star marks what is adsorbed. Energies are electronic, with no zero-point energy unless they say so. PET-MAD ran with D3 dispersion. The slab is Mo64, with its lowest 32 atoms held, in a cell of 1.12 nm² by 25 Å, with a dipole correction. Its k-mesh is 2×2 shifted for structures and 3×3 for energies, which are extrapolated from a Gaussian smearing of 0.2 eV. Each energy had a search for lower electronic states. rev-vdW-DF2's also tested for a magnet, and the other methods have spin only where it found one. In a bond or a structure the slab's atoms are marked (s) and the layer's (l), and z is from the slab's highest atom under the layer alone. Atoms count as bonded within 1.22 times the sum of their covalent radii plus 0.1 Å, and hollows of different stacking aren't told apart. Wavenumbers are with the slab held still, so by the reduced mass the stretch of a bond to one of its atoms is too low, by up to about half where that atom is much the lighter. The layer is held still too, so the stretch of a heavy atom's bond to one of its light atoms can be several times too low. The layer's copies are spectators, and whatever the equation names is added to them. Every structure has that same count, which stay whole on the slab but are arranged anew, and its energy is taken against the layer alone, as its own search arranged it, which needn't be the lowest way. What is added can squeeze the spectators into the rest of a small cell, which can cost more than on a wide face at this coverage. Only a metal atom that is added, bare or in a complex, may bond to spectators, and not if one of its ligands is their like. Any other bond to one counts as another species, and so as another step. Whether such a layer would form, or last at a process's temperature, isn't tested here.", "the_layer_alone_in_rev-vdW-DF2": {"copies_by_their_bonds": {"Br to 3 Mo": 6}}, "known_errors": ["Against 9 binding energies of H, O and small molecules on Ru, Rh and Ir, derived from measurements, the mean absolute error was 0.33 eV (29% of the mean size) in rev-vdW-DF2, 0.49 (43%) in r²SCAN+rVV10, 0.33 (29%) in optB88-vdW and 0.29 (25%) in RPBE. In rev-vdW-DF2, all of them were too strong. RPBE's error is mostly that of NH₃ and two alkanes, which it binds too weakly or not at all. In rev-vdW-DF2, 7 differences between them of over 0.2 eV (0.61 on average) were 25% off, and 100% had the right sign. So rev-vdW-DF2 missed our pass mark (0.2 eV and 25%, with differences under 50% off and 85% right in sign). Trends between faces are barely tested. No measured case had a halogen, a precursor or a large ligand, or was on Mo or a compound.", "That check is of clean faces. Among spectators only two values were checked, water's binding among O on Ru and CO's barrier to burning among O on Rh (with 0.44 of a layer, against the measured 0.5), and the mean absolute error was 0.18 eV (20% of the mean size) in rev-vdW-DF2, 0.33 (37%) in r²SCAN+rVV10, 0.18 (21%) in optB88-vdW and 0.27 (30%) in RPBE. These are too few for a pass.", "A lower arrangement may exist. A fragment that is no step's reactant has seldom had such a start.", "Of 161 random states and tops on covered faces, a search twice as long from another seed found one lower by over 0.1 eV for 29 (18%), by 1.12 eV at most, and only a higher one for 25. It found one for 1 of the 2 that had none.", "In 14 random cases with no spin in the narrower cells, VASP's r²SCAN+rVV10 gave the saddles' heights over their two ends within 0.008 eV of this program's on average (1.0% of their mean size), and 0.04 eV at worst."], "search": "The learned potential PET-MAD relaxed 72 starts, and then 32 changes to the lowest. Some were set aside, as it broke up (1 start). Another learned potential relaxed the lowest again. DFT relaxed 5 of the proposed structures.", "reaction": "chd(g) → chd*", "its_energy_eV": {"covered": {"rev-vdW-DF2": -1.41, "r²SCAN+rVV10": -1.67, "optB88-vdW": -1.25, "RPBE": 0.69, "range": "2.36 eV, 188% of their mean size (0.42 eV without RPBE)", "signs": "differ, but only by RPBE's"}, "clean": {"rev-vdW-DF2": -2.67, "r²SCAN+rVV10": -3.04, "optB88-vdW": -2.45, "RPBE": -1.0}}, "rise_from_the_clean_face_eV": {"rev-vdW-DF2": 1.26, "r²SCAN+rVV10": 1.37, "optB88-vdW": 1.19, "RPBE": 1.69, "range": "0.50 eV, 36% of their mean size (0.18 eV without RPBE)", "signs": "agree"}, "in_rev-vdW-DF2": {"bonded": "C to 2 Mo (×3); C to 1 Mo (×2); H to 1 Mo", "bonded_on_the_clean_face": "C to 2 Mo (×2); C to 1 Mo (×2); H to 1 Mo (×2); C to 3 Mo", "bonds_to_the_slab_Å": {"C1–Mo(s)": [2.4, 2.55], "C3–Mo(s)": [2.39, 2.43], "C5–Mo(s)": [2.22], "C10–Mo(s)": [2.52], "H11–Mo(s)": [1.95], "C13–Mo(s)": [2.29, 2.56]}, "own_bonds_Å": {"C1–C3": 1.46, "C3–C5": 1.48, "C5–C7": 1.51, "C7–C10": 1.52, "C10–H11": 1.17, "C1–C13": 1.48, "C10–C13": 1.53}, "bader_charge_e": -0.91, "bader_charges_e": {"C1": -0.23, "C3": -0.27, "C5": -0.23, "C7": 0.06, "C10": -0.04, "C13": -0.31}, "work_function_eV": {"the_layer_alone": 4.43, "with_it": 4.27}, "wavenumbers_cm-1": "136 143 184 235 264 310 368 417 500 515 552 697 755 773 800 831 884 910 932 986 1000 1057 1085 1130 1141 1176 1210 1274 1293 1304 1320 1340 1419 1597 2148 2873 2933 2955 2988 3021 3028 3037", "to_the_nearest_spectators_Å": ["H14–Br(l) 2.61", "H4–Br(l) 2.62", "H6–Br(l) 2.64"], "structure_Å": "C1 0.00 0.00 2.07; H2 -0.91 -0.15 2.66; C3 0.60 1.33 2.06; H4 0.06 2.15 2.54; C5 2.07 1.41 2.16; H6 2.39 2.41 2.49; C7 2.71 0.33 3.01; H8 3.80 0.44 3.02; H9 2.35 0.44 4.05; C10 2.33 -1.05 2.51; H11 3.21 -1.42 1.82; H12 2.47 -1.82 3.28; C13 0.92 -1.16 1.96; H14 0.43 -2.08 2.32; Mo(s) -0.88 1.42 0.13; Mo(s) -0.10 -1.05 -0.09; Mo(s) 1.75 1.49 -0.04; Mo(s) 2.56 -1.10 0.00; Br(l) -1.53 -3.79 2.53; Br(l) -2.51 2.30 2.07; Br(l) 2.06 5.00 2.08"}, "run_times": ["a search for a fragment's layers with the learned potential PET-MAD (78 atoms): 1,186 s on 16 vCPUs (AMD EPYC).", "anneals by molecular dynamics, and relaxations with a learned potential, and not DFT (70 atoms): 137 s on one shared H100.", "relaxations with a learned potential, and not DFT, 2 runs (70 to 84 atoms): 1 to 2 s each on one shared H100.", "rev-vdW-DF2 relaxation of a slab in our DFT code, 10 runs (70 to 84 atoms): 35 to 295 s each on 16 vCPUs (AMD EPYC, Intel Xeon).", "rev-vdW-DF2 single point on a slab in our DFT code, with a search for lower electronic states, 5 runs (70 to 84 atoms): 18 to 619 s each on 16 vCPUs (AMD EPYC, Intel Xeon).", "a search for a fragment's poses with the learned potential PET-MAD (78 atoms): 209 s on 16 vCPUs (AMD EPYC).", "a search for a fragment's poses among spectators with the learned potential PET-MAD (84 atoms): 421 s on 16 vCPUs (AMD EPYC).", "r²SCAN+rVV10 single point on a slab in our DFT code, with a search for lower electronic states, 2 runs (70 to 84 atoms): 139 to 457 s each on 16 vCPUs (AMD EPYC, Intel Xeon).", "optB88-vdW single point on a slab in our DFT code, with a search for lower electronic states, 2 runs (70 to 84 atoms): 65 to 117 s each on 16 vCPUs (Intel Xeon).", "RPBE single point on a slab in our DFT code, with a search for lower electronic states, 2 runs (70 to 84 atoms): 48 to 70 s each on 16 vCPUs (Intel Xeon).", "rev-vdW-DF2 force constants of an adsorbate by finite differences in our DFT code, 3 runs (84 atoms): 516 to 1,909 s each on 16 vCPUs (Intel Xeon)."]}